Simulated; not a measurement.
{"formula": "Ti5Ta4W2", "space_group": "P-1", "property": "relaxed structure and formation energy", "method": {"name": "r²SCAN", "program": "dft", "known_error": "On alloys and other crystals with few anions or none in our tests, it missed measured formation enthalpies by 0.05 eV per atom and volumes by 1.5% on average. Its competing phases and elements may have used any of our builds. Put on one zero, their energies agreed within 0.13 meV per atom in nine of ten, but about one magnetic run in fifty ended in another state."}, "notes": ["A learned potential took the relaxation's first steps, and DFT finished it. No distortion of lower symmetry was looked for, except any that an order of spins or orbitals brings, so the crystal may be unstable against one.", "The values with spin–orbit coupling rest on a further run, with no atom moved and the spins started along c. All the others leave it out.", "The hull is built from a list of measured and predicted phases of these elements, in the same method. Most of those were relaxed by a learned potential and then loosely by DFT, which in a few left the potential's cell as it was.", "In our tests the cohesive energies of 22 transition metals missed by 0.4 eV per atom on average, and a compound carries its elements' errors in proportion.", "The states at the Fermi level are averaged over about 0.1 eV.", "A label such as Ti1 counts that element's sites, in the structure's order.", "The formation energy is relative to ω-Ti (lower in r²SCAN than its usual form), bcc Ta and bcc W.", "Our list of phases has no other structure of this formula, so none was compared."], "caution": "Some of these results are doubtful; see the notes after them.", "structure": {"cell": {"a": 2.842, "b": 7.092, "c": 9.54, "alpha": 92.17, "beta": 95.62, "gamma": 98.17}, "sites": [["Ti", "1a", 0, 0, 0], ["Ti", "2i", 0.0274, 0.8125, 0.4435], ["Ti", "2i", 0.4769, 0.0799, 0.2745], ["Ta", "2i", 0.2108, 0.6378, 0.9113], ["Ta", "2i", 0.2874, 0.4594, 0.3612], ["W", "2i", 0.3754, 0.2748, 0.8217]], "relaxed_in": "r²SCAN", "before_relaxation": {"source": "a calculated one from the Alexandria database", "space_group": "P-1", "cell": {"a": 2.826, "b": 7.114, "c": 9.611, "alpha": 92.3, "beta": 95.22, "gamma": 98.33}, "sites": [["Ti", "1a", 0, 0, 0], ["Ti", "2i", 0.0214, 0.8148, 0.4425], ["Ti", "2i", 0.4914, 0.0817, 0.2739], ["Ta", "2i", 0.2105, 0.6384, 0.9121], ["Ta", "2i", 0.2816, 0.4573, 0.3618], ["W", "2i", 0.3739, 0.2726, 0.8205]]}}, "values": {"formation_energy_eV_per_atom": 0.037, "energy_above_hull_meV_per_atom": 80, "cohesive_energy_eV_per_atom": 6.43, "band_gap_eV": 0.0, "states_at_fermi_level_per_eV_per_atom": 1.22, "unenhanced_sommerfeld_coefficient_mJ_per_K2_per_mol_of_atoms": 2.89, "density_g_per_cm3": 11.68, "volume_Å3_per_atom": 17.19, "magnetic_order": "antiferromagnetic", "kind_of_order_is_decided_in_this_method": true, "net_moment_μB_per_formula_unit": 0.0, "formation_energy_with_spin_orbit_eV_per_atom": 0.038, "band_gap_with_spin_orbit_eV": 0.0, "states_at_fermi_level_with_spin_orbit_per_eV_per_atom": 1.23, "dimensions_of_bonding": 3, "is_polar": false, "nearest_neighbours_Å": {"Ti–W": 2.69, "Ta–W": 2.71}, "neighbours": {"Ti1": "4 W (2 at 2.80 and 2 at 3.24 Å), 6 Ti (2 at 2.83, 2 at 2.84 and 2 at 3.21 Å) and 4 Ta (2 at 2.84 and 2 at 3.19 Å)", "Ti2": "2 W at 2.69 and 3.27 Å, 7 Ti at 2.79 to 3.28 Å and 4 Ta at 2.82 to 3.41 Å", "Ti3": "2 W at 2.75 and 3.27 Å, 8 Ti at 2.79 to 3.28 Å and 4 Ta (2 at 2.83 to 2.92 and 2 at 3.31 to 3.42 Å)", "Ta1": "4 W (2 at 2.71 to 2.80 and 2 at 3.26 to 3.27 Å), 4 Ti (2 at 2.83 to 2.84 and 2 at 3.19 to 3.42 Å) and 6 Ta at 2.84 to 3.18 Å", "Ta2": "2 W at 2.75 and 3.28 Å, 6 Ta at 2.80 to 3.32 Å and 6 Ti at 2.82 to 3.41 Å", "W": "6 Ti (3 at 2.69 to 2.80 and 3 at 3.24 to 3.27 Å), 6 Ta (3 at 2.71 to 2.80 and 3 at 3.26 to 3.28 Å) and 2 W at 2.84 Å"}, "lowest_mixture_of_other_formulas": [{"formula": "Ta2W", "space_group": "I4/mmm", "share_of_atoms": 0.545, "formation_energy_eV_per_atom": -0.079, "structure_is_from": "Alexandria"}, {"formula": "Ti", "share_of_atoms": 0.455}], "energy_above_that_mixture_meV_per_atom": 80}, "notes_on_the_results": {"notes": ["DFT often gives a metal weak moments that the real one lacks, so this one's may not be real."]}, "run_times": {"relaxation_and_ground_state": ["The learned potential PET-MAD, first guess at the structure, which DFT may not use (11 atoms): 14 s on 4 vCPUs (AMD EPYC).", "r²SCAN single point (11 atoms, 56 k-points, spin-polarised): 48 s on 4 vCPUs (Intel Xeon).", "r²SCAN single point, 35 runs: from 12 s (11 atoms, 198 k-points, spin-polarised, light settings) to 2.4 min (22 atoms, 270 k-points, spin-polarised) on 16 vCPUs, summing to 30 min.", "r²SCAN relaxation, 6 runs: from 21 s (11 atoms, 208 k-points, 6 steps) to 4.4 min (22 atoms, 270 k-points, spin-polarised, 5 steps) on 16 vCPUs, summing to 12 min.", "r²SCAN single point, 9 runs (22 atoms, spin-polarised, light settings): from 1.8 min (108 k-points) to 9.1 min (96 k-points) on 16 vCPUs, summing to 39 min.", "r²SCAN single point with band energies (22 atoms, 270 k-points, bands at 292 k-points, spin-polarised): 99 s on 16 vCPUs (AMD EPYC).", "r²SCAN single point with density of states (22 atoms, 60 k-points, 480-point k-mesh for the density of states, spin-polarised): 45 s on 16 vCPUs (AMD EPYC).", "r²SCAN+SOC single point with density of states (22 atoms, 60 k-points, 480-point k-mesh for the density of states): 2.9 min on 16 vCPUs (AMD EPYC).", "Together these used 23 vCPU-hours."]}}